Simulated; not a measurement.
{"layers_of": "CH3CH(CH2)CH3", "formula": "C4H9", "series": "Only the coverage changes.", "abbreviations": {"CH3CH(CH2)CH3": "isobutyl, C4H9"}, "face": "D0₂₃-ZrAl₃(110)", "about": "Part of a network of reactions for the thermal atomic layer deposition of ZrAl3 on itself. The slab was cut from the crystal at rev-vdW-DF2's lattice (a = 4.007, c = 17.296 Å), and is 8.6 Å thick, with its lowest 57% of atoms held and Al outermost. In rev-vdW-DF2 it had the lowest surface energy of 26 endings of 5 low-index faces that aren't polar, each in its smallest cell, at chemical potentials midway between those of the film's equilibria with its two neighbouring solids. In rev-vdW-DF2's tests of this slab with Cl, CO and an adatom, a finer k-mesh than the energies' moved an energy of adsorption by up to 0.03 eV (1.9%), a wider cell (where the site was the same) by 0.01 eV (0.7%), and more held layers by 0.05 eV (3.6%), where the percentages are of those energies' mean size. The film is taken to be this form of the crystal, though it may grow in another, or be amorphous.", "method": "Plane-wave PAW DFT in our DFT code. rev-vdW-DF2 made the structures and vibrations, from starts that learned potentials proposed, and r²SCAN+rVV10, optB88-vdW and RPBE are single points on those structures. optB88-vdW is close kin to rev-vdW-DF2, so their agreement shows little. RPBE has no dispersion, so it binds large fragments too weakly, to the slab and to each other. A star marks what is adsorbed. Energies are electronic, with no zero-point energy unless they say so. PET-MAD ran with D3 dispersion. The slab is Al66Zr18, with its lowest 48 atoms held, in a cell of 1.47 nm² by 27.5 Å, with a dipole correction. Its k-mesh is 2×2 shifted for structures and 3×3 shifted for energies, which are extrapolated from a Gaussian smearing of 0.2 eV. Each energy had a search for lower electronic states. rev-vdW-DF2's also tested for a magnet, and the other methods have spin only where it found one. Each layer is the lowest that was found with every copy whole and touching the slab, and with no atom of the slab over about 1.8 Å from its site. It has to repeat with the cell, so an order that doesn't fit is missed. Copies may not come within bonding distance, of about 1.25 single bonds, except by metal, Si or B atoms, or as bare P. Nothing here tests a layer against breaking up, or against a compound of the film.", "known_errors": ["Against 9 binding energies of H, O and small molecules on Ru, Rh and Ir, derived from measurements, the mean absolute error was 0.33 eV (29% of the mean size) in rev-vdW-DF2, 0.49 (43%) in r²SCAN+rVV10, 0.33 (29%) in optB88-vdW and 0.29 (25%) in RPBE. In rev-vdW-DF2, all of them were too strong. RPBE's error is mostly that of NH₃ and two alkanes, which it binds too weakly or not at all. In rev-vdW-DF2, 7 differences between them of over 0.2 eV (0.61 on average) were 25% off, and 100% had the right sign. So rev-vdW-DF2 missed our pass mark (0.2 eV and 25%, with differences under 50% off and 85% right in sign). Trends between faces are barely tested. No measured case had a halogen, a precursor or a large ligand, or was on Mo or a compound.", "Against the 7 densest layers seen in vacuum on Ru and Rh, the mean absolute error was 0.10 of a layer (17% of the mean size) in rev-vdW-DF2, 0.14 (23%) in r²SCAN+rVV10, 0.10 (17%) in optB88-vdW and 0.08 (14%) in RPBE. Ours end where one more molecule binds by under 30 kT, partly at assumed temperatures, and Cl's and Br's were 56% and 31% too dense in rev-vdW-DF2, though slow sticking may limit the measured ones. Against 2 measured falls of binding with coverage on Ru, the mean absolute error was 0.18 eV (41% of the mean size) in rev-vdW-DF2, 0.15 (34%) in r²SCAN+rVV10, 0.18 (40%) in optB88-vdW and 0.07 (16%) in RPBE. So rev-vdW-DF2 met our pass mark (20% in the layers, and 0.2 eV and 50% in the falls). No measured case was of a large ligand, or on Mo or a compound.", "For 42 random fragments and faces, a search twice as long from another seed differed by 0.010 eV a copy on average over 216 counts (4% of their mean change with coverage), and 0.24 at worst, where no atom of the slab had moved by over 0.8 Å. Where one had, it was 0.037 eV a copy on average over 69 counts (11% of their mean change with coverage), and 0.23 at worst.", "In 54 random cases with no spin in the narrower cells, VASP's r²SCAN+rVV10 gave the changes in a copy's mean energy with coverage within 0.011 eV of this program's on average (2.4% of their mean size), and 0.05 eV at worst."], "search": "At each count the learned potential PET-MAD began 48 to 96 relaxations, of ordered and random arrangements and of changes to the lowest. Another learned potential also ranked the lowest, with short anneals. DFT relaxed up to 5 of each count, and a lower one may exist.", "reaction": "4 CH4(g) → CH3CH(CH2)CH3* + 3.5 H2(g)", "how_to_read": "A further copy's energy is the mean for those added since the row before. Structures have z from the clean slab's highest atom, and leave out H. Distances between copies leave out H.", "clean_face_in_rev-vdW-DF2": {"sides_Å": [[12.13, 0.0], [-0.21, 12.12]], "repeats_of_its_smallest_cell": 3, "work_function_eV": 4.21, "highest_atoms_Å": "Zr 9.42 6.63 -1.50; Zr 5.44 2.59 -1.50; Zr 1.26 10.68 -1.50; Zr 10.65 1.44 -1.50; Zr 6.47 9.53 -1.50; Zr 2.50 5.49 -1.50; Al 0.51 3.47 -1.13; Al 8.45 11.56 -1.13; Al 4.48 7.51 -1.12; Al 7.44 4.61 -1.13; Al 3.46 0.57 -1.13; Al 11.41 8.65 -1.13; Al 4.97 5.06 0.00; Al 1.00 1.02 0.00; Al 8.94 9.10 0.00; Al 6.94 7.06 0.00; Al 2.97 3.02 0.00; Al 10.91 11.10 0.00; Al 12.02 6.06 -0.31; Al 8.05 2.02 -0.31; Al 3.87 10.10 -0.31; Al 10.03 4.04 -0.31; Al 5.85 12.12 -0.31; Al 1.88 8.08 -0.31"}, "layers": [{"copies": 1, "per_nm²": 0.7, "each_further_copy_eV": {"rev-vdW-DF2": 2.01, "r²SCAN+rVV10": 2.32, "optB88-vdW": 1.93, "RPBE": 3.08, "range": "1.15 eV, 49% of their mean size (0.39 eV without RPBE)", "signs": "agree"}, "in_rev-vdW-DF2": {"copies_by_their_bonds": {"C to 1 Al": 1}, "bonds_to_the_slab_Å": {"C–Al": "2.02"}, "mean_bader_charge_e": -0.75, "work_function_eV": 4.14, "largest_move_of_a_slab_atom_Å": 0.25, "structure_Å": "C 5.03 5.51 2.21; C 6.36 5.99 2.80; C 7.36 4.85 2.94; C 6.17 6.73 4.13"}}, {"copies": 2, "per_nm²": 1.4, "each_further_copy_eV": {"rev-vdW-DF2": 2.02, "r²SCAN+rVV10": 2.35, "optB88-vdW": 1.9, "RPBE": 3.15, "range": "1.25 eV, 53% of their mean size (0.45 eV without RPBE)", "signs": "agree"}, "mean_of_all_copies_eV": {"rev-vdW-DF2": 2.01, "r²SCAN+rVV10": 2.34, "optB88-vdW": 1.92, "RPBE": 3.11}, "in_rev-vdW-DF2": {"copies_by_their_bonds": {"C to 1 Al": 2}, "bonds_to_the_slab_Å": {"C–Al": "2.02 to 2.04"}, "to_the_nearest_other_copy_Å": "4.04", "mean_bader_charge_e": -0.72, "work_function_eV": 4.23, "largest_move_of_a_slab_atom_Å": 0.27, "structure_Å": "C 9.18 9.15 2.24; C 7.99 8.55 3.01; C 8.41 8.03 4.40; C 6.84 9.54 3.12; C 5.01 5.49 2.25; C 5.71 4.54 3.24; C 7.21 4.44 2.99; C 5.07 3.15 3.25"}}, {"copies": 3, "per_nm²": 2.0, "each_further_copy_eV": {"rev-vdW-DF2": 1.9, "r²SCAN+rVV10": 2.21, "optB88-vdW": 1.8, "RPBE": 3.11, "range": "1.31 eV, 58% of their mean size (0.41 eV without RPBE)", "signs": "agree"}, "mean_of_all_copies_eV": {"rev-vdW-DF2": 1.98, "r²SCAN+rVV10": 2.29, "optB88-vdW": 1.88, "RPBE": 3.11}, "in_rev-vdW-DF2": {"copies_by_their_bonds": {"C to 1 Al": 3}, "bonds_to_the_slab_Å": {"C–Al": "2.02 to 2.04"}, "to_the_nearest_other_copy_Å": "4.17 to 4.30", "mean_bader_charge_e": -0.73, "work_function_eV": 4.11, "largest_move_of_a_slab_atom_Å": 0.26, "structure_Å": "C 5.06 5.54 2.19; C 6.37 6.07 2.77; C 7.41 4.97 2.94; C 6.15 6.84 4.08; C 0.88 1.42 2.25; C 1.96 0.96 3.24; C 2.21 -0.55 3.18; C 3.27 1.73 3.06; C 8.98 9.60 2.18; C 10.33 9.89 2.85; C 11.17 8.62 2.99; C 10.15 10.59 4.20"}}, {"copies": 4, "per_nm²": 2.7, "each_further_copy_eV": {"rev-vdW-DF2": 2.02, "r²SCAN+rVV10": 2.33, "optB88-vdW": 1.91, "RPBE": 3.21, "range": "1.30 eV, 55% of their mean size (0.42 eV without RPBE)", "signs": "agree"}, "mean_of_all_copies_eV": {"rev-vdW-DF2": 1.99, "r²SCAN+rVV10": 2.3, "optB88-vdW": 1.89, "RPBE": 3.14}, "in_rev-vdW-DF2": {"copies_by_their_bonds": {"C to 1 Al": 3, "C to 2 Al": 1}, "bonds_to_the_slab_Å": {"C–Al": "2.02 to 2.53"}, "to_the_nearest_other_copy_Å": "3.97 to 4.14", "mean_bader_charge_e": -0.75, "work_function_eV": 4.15, "largest_move_of_a_slab_atom_Å": 0.33, "structure_Å": "C 5.11 5.47 2.21; C 5.44 4.29 3.14; C 6.91 3.88 3.01; C 5.11 4.63 4.60; C 9.81 9.87 1.82; C 10.74 8.89 2.56; C 9.95 7.73 3.16; C 11.57 9.61 3.64; C 5.66 12.30 2.02; C 4.93 11.18 2.78; C 5.84 9.98 3.02; C 4.33 11.68 4.10; C 1.45 1.46 2.11; C 0.54 2.52 2.76; C 1.21 3.16 3.98; C -0.82 1.92 3.13"}}, {"copies": 5, "per_nm²": 3.4, "each_further_copy_eV": {"rev-vdW-DF2": 2.08, "r²SCAN+rVV10": 2.45, "optB88-vdW": 1.86, "RPBE": 3.52, "range": "1.66 eV, 67% of their mean size (0.59 eV without RPBE)", "signs": "agree"}, "mean_of_all_copies_eV": {"rev-vdW-DF2": 2.0, "r²SCAN+rVV10": 2.33, "optB88-vdW": 1.88, "RPBE": 3.21}, "in_rev-vdW-DF2": {"copies_by_their_bonds": {"C to 1 Al": 5}, "bonds_to_the_slab_Å": {"C–Al": "2.02 to 2.03"}, "to_the_nearest_other_copy_Å": "3.60 to 3.96", "mean_bader_charge_e": -0.71, "work_function_eV": 4.36, "largest_move_of_a_slab_atom_Å": 0.33, "structure_Å": "C 10.43 11.12 2.17; C 11.19 12.17 3.02; C 12.59 11.66 3.39; C 10.40 12.55 4.28; C 6.36 6.83 2.12; C 7.48 6.90 3.17; C 8.43 5.71 3.05; C 6.89 6.98 4.58; C 2.14 8.15 2.01; C 1.45 7.14 2.94; C -0.05 7.39 3.04; C 2.09 7.17 4.33; C 6.25 12.11 1.99; C 5.70 10.97 2.85; C 4.20 11.13 3.08; C 6.43 10.89 4.20; C 2.56 2.75 2.19; C 3.30 3.65 3.20; C 4.77 3.25 3.36; C 2.59 3.62 4.56"}}, {"copies": 6, "per_nm²": 4.1, "each_further_copy_eV": {"rev-vdW-DF2": 2.05, "r²SCAN+rVV10": 2.34, "optB88-vdW": 1.85, "RPBE": 3.85, "range": "2.00 eV, 79% of their mean size (0.49 eV without RPBE)", "signs": "agree"}, "mean_of_all_copies_eV": {"rev-vdW-DF2": 2.01, "r²SCAN+rVV10": 2.33, "optB88-vdW": 1.88, "RPBE": 3.32}, "in_rev-vdW-DF2": {"copies_by_their_bonds": {"C to 1 Al": 6}, "bonds_to_the_slab_Å": {"C–Al": "2.02 to 2.03"}, "to_the_nearest_other_copy_Å": "3.52 to 3.53", "mean_bader_charge_e": -0.7, "work_function_eV": 4.39, "largest_move_of_a_slab_atom_Å": 0.32, "structure_Å": "C 6.45 6.81 2.16; C 7.16 7.71 3.19; C 8.64 7.36 3.35; C 6.45 7.63 4.55; C 2.47 2.77 2.16; C 3.18 3.67 3.19; C 4.66 3.32 3.35; C 2.47 3.58 4.55; C 2.19 8.14 2.00; C 1.52 7.10 2.91; C 0.02 7.34 3.04; C 2.17 7.12 4.31; C 6.17 12.18 2.00; C 5.50 11.15 2.91; C 3.99 11.38 3.04; C 6.14 11.17 4.31; C 10.35 4.10 2.00; C 9.68 3.06 2.92; C 8.18 3.29 3.04; C 10.33 3.08 4.31; C 10.42 10.85 2.16; C 11.14 11.75 3.19; C 12.61 11.40 3.35; C 10.43 11.67 4.55"}}, {"copies": 7, "per_nm²": 4.8, "each_further_copy_eV": {"rev-vdW-DF2": 3.45, "r²SCAN+rVV10": 3.61, "optB88-vdW": 3.33, "RPBE": 5.94, "range": "2.61 eV, 64% of their mean size (0.28 eV without RPBE)", "signs": "agree"}, "mean_of_all_copies_eV": {"rev-vdW-DF2": 2.22, "r²SCAN+rVV10": 2.52, "optB88-vdW": 2.08, "RPBE": 3.7}, "in_rev-vdW-DF2": {"copies_by_their_bonds": {"C to 1 Al": 6, "C to 2 Al": 1}, "bonds_to_the_slab_Å": {"C–Al": "2.02 to 2.31"}, "to_the_nearest_other_copy_Å": "3.06 to 3.41", "mean_bader_charge_e": -0.72, "work_function_eV": 4.2, "largest_move_of_a_slab_atom_Å": 0.42, "structure_Å": "C 9.12 8.86 2.34; C 8.45 7.90 3.32; C 9.00 6.48 3.20; C 8.64 8.38 4.77; C 6.01 5.82 1.71; C 5.00 6.26 2.78; C 4.64 7.73 2.67; C 5.50 5.96 4.21; C 2.25 2.66 2.10; C 2.83 3.33 3.36; C 4.25 2.83 3.63; C 1.96 3.08 4.60; C 10.89 11.37 2.36; C 11.83 12.20 3.23; C 13.20 11.55 3.32; C 11.25 12.33 4.64; C 8.02 2.85 1.87; C 8.93 2.40 3.02; C 10.30 3.07 2.91; C 8.29 2.70 4.38; C 6.22 12.19 1.98; C 5.83 11.07 2.95; C 4.32 10.92 3.03; C 6.39 11.36 4.35; C 1.40 8.24 2.00; C 1.36 7.08 3.00; C 0.43 5.95 2.56; C 0.97 7.58 4.40"}}, {"copies": 8, "per_nm²": 5.4, "each_further_copy_eV": {"rev-vdW-DF2": 4.35, "r²SCAN+rVV10": 4.52, "optB88-vdW": 4.22, "RPBE": 6.92, "range": "2.70 eV, 54% of their mean size (0.30 eV without RPBE)", "signs": "agree"}, "mean_of_all_copies_eV": {"rev-vdW-DF2": 2.48, "r²SCAN+rVV10": 2.77, "optB88-vdW": 2.35, "RPBE": 4.1}, "in_rev-vdW-DF2": {"copies_by_their_bonds": {"C to 1 Al": 7, "C to 2 Al": 1}, "bonds_to_the_slab_Å": {"C–Al": "2.01 to 2.22"}, "to_the_nearest_other_copy_Å": "3.17 to 3.37", "mean_bader_charge_e": -0.7, "work_function_eV": 4.24, "largest_move_of_a_slab_atom_Å": 0.43, "structure_Å": "C 7.45 2.27 2.05; C 8.07 1.64 3.30; C 7.70 0.17 3.41; C 7.69 2.29 4.65; C 2.17 1.90 1.67; C 1.50 2.64 2.84; C 1.63 4.14 2.66; C 1.98 2.13 4.21; C 10.47 11.80 2.07; C 11.53 11.99 3.16; C 12.40 10.76 3.34; C 10.94 12.40 4.52; C 9.58 8.68 2.07; C 8.59 9.06 3.19; C 7.24 8.41 2.95; C 9.09 8.82 4.62; C 5.06 5.77 2.15; C 5.62 4.98 3.35; C 4.71 3.81 3.70; C 5.85 5.77 4.65; C 10.49 3.71 1.84; C 10.45 4.79 2.93; C 9.07 5.41 3.01; C 10.80 4.24 4.32; C 3.89 9.75 2.00; C 4.65 10.63 2.99; C 4.15 12.05 2.91; C 4.51 10.16 4.45; C 1.36 7.39 2.00; C 1.52 7.85 3.47; C 0.29 7.48 4.31; C 2.74 7.28 4.18"}}, {"copies": 9, "per_nm²": 6.1, "mean_of_all_copies_eV": {"rev-vdW-DF2": 2.9, "r²SCAN+rVV10": 3.2, "optB88-vdW": 2.76, "RPBE": 4.61}, "in_rev-vdW-DF2": {"copies_by_their_bonds": {"C to 1 Al": 9}, "bonds_to_the_slab_Å": {"C–Al": "2.02 to 2.09"}, "to_the_nearest_other_copy_Å": "3.12 to 3.24", "mean_bader_charge_e": -0.71, "work_function_eV": 4.18, "largest_move_of_a_slab_atom_Å": 1.64, "structure_Å": "C 10.62 3.79 1.83; C 10.08 4.87 2.78; C 8.81 5.49 2.23; C 9.82 4.36 4.20; C 3.80 9.89 2.31; C 3.96 10.72 3.63; C 4.92 10.17 4.70; C 2.63 10.94 4.38; C 0.73 8.61 1.85; C 0.80 7.79 3.15; C -0.06 8.35 4.29; C 2.21 7.59 3.67; C 7.73 2.14 2.00; C 7.81 0.97 2.99; C 7.02 -0.20 2.44; C 7.47 1.24 4.47; C 9.32 8.73 2.17; C 8.16 8.89 3.18; C 6.85 8.47 2.54; C 8.35 8.21 4.55; C 1.71 4.48 3.01; C 1.16 3.86 4.33; C 0.66 4.97 5.28; C 2.08 2.99 5.19; C 10.58 -0.38 2.02; C 11.31 -0.36 3.38; C 11.61 1.07 3.80; C 10.54 -0.99 4.54; C 4.94 5.47 2.45; C 5.81 5.64 3.72; C 6.31 4.36 4.35; C 5.02 6.38 4.81; C 3.80 2.55 0.96; C 3.72 1.43 1.98; C 2.28 0.97 2.20; C 4.34 1.97 3.25"}}], "denser_layers": "The search stopped once further copies bound over 3.5 eV more weakly than a lone one on PET-MAD. ", "whether_the_methods_agree_on_further_copies": {"margin_eV": 0.05, "on_each_member's_sign": {"agree": 8, "disagree": 0}, "on_each_pair's_order": {"agree": 16, "disagree": 5, "too_close_to_tell": 7}}, "doubts": ["Some of these results are doubtful; see the notes after them."], "notes_on_the_results": {"doubts": ["With 9 in the cell, atoms of the slab move by up to 1.6 Å, which the listed structures don't show. So those energies include a lifting of atoms or a rebuilding of the face, which wasn't searched for itself. They can lie several eV a cell above the lowest, so no further copy's energy is listed between such a row and the next."]}, "run_times": ["a search for a fragment's layers with the learned potential PET-MAD (214 atoms): 7,466 s on 16 vCPUs (Intel Xeon).", "anneals by molecular dynamics, and relaxations with a learned potential, and not DFT, 9 runs (97 to 201 atoms): 116 to 162 s each on one shared H100.", "relaxations with a learned potential, and not DFT, 9 runs (97 to 201 atoms): 2 to 4 s each on one shared H100.", "rev-vdW-DF2 relaxation of a slab in our DFT code, 39 runs (84 to 201 atoms): 34 to 626 s each on 16 vCPUs (AMD EPYC, Intel Xeon).", "rev-vdW-DF2 single point on a slab in our DFT code, with a search for lower electronic states, 10 runs (84 to 188 atoms): 20 to 710 s each on 16 vCPUs (AMD EPYC, Intel Xeon).", "r²SCAN+rVV10 single point on a slab in our DFT code, with a search for lower electronic states, 9 runs (84 to 188 atoms): 112 to 689 s each on 16 vCPUs (AMD EPYC, Intel Xeon).", "optB88-vdW single point on a slab in our DFT code, with a search for lower electronic states, 9 runs (84 to 188 atoms): 40 to 143 s each on 16 vCPUs (AMD EPYC, Intel Xeon).", "RPBE single point on a slab in our DFT code, with a search for lower electronic states, 9 runs (84 to 188 atoms): 27 to 83 s each on 16 vCPUs (AMD EPYC, Intel Xeon).", "rev-vdW-DF2 single point on a slab in our DFT code, with a search for lower electronic states (201 atoms): 614 s on 32 vCPUs (Intel Xeon).", "r²SCAN+rVV10 single point on a slab in our DFT code, with a search for lower electronic states (201 atoms): 289 s on 32 vCPUs (Intel Xeon).", "optB88-vdW single point on a slab in our DFT code, with a search for lower electronic states (201 atoms): 34 s on 32 vCPUs (AMD EPYC).", "RPBE single point on a slab in our DFT code, with a search for lower electronic states (201 atoms): 21 s on 32 vCPUs (AMD EPYC)."]}